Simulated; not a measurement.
{"formula": "ZrMnNi", "space_group": "Amm2", "property": "plasma frequency and Fermi velocity", "method": {"name": "r²SCAN", "program": "The DFT code and BoltzTraP2 26.3.1", "known_error": "In our tests on 28 metals, its plasma frequencies missed the measured ones by 13% in the median and were mostly too high, most of all in the magnets Fe and FeSn, at 1.7 and 2.6 times the measured."}, "notes": ["BoltzTraP2 interpolated the bands from 200 irreducible k-points. The sums over the Fermi surface are at 300 K, without spin–orbit coupling. The plasma frequency is Drude's, unscreened. All electrons are taken to have one mean free path λ, which isn't calculated. Correlations that make electrons heavier are left out.", "These are the figures of the magnetic order that is given, and can change much with that order.", "The remaining notes are on the crystal's structure and ground state.", "r²SCAN can give a metal moments that are too large, or that the real one lacks, and can choose the wrong order.", "r²SCAN's large moments on Mn made several metals' volumes over 5% too large in our tests."], "caution": "The crystal's structure or ground state is in some doubt; see the notes after the results.", "values": {"plasma_frequency_eV": 2.38, "rms_fermi_velocity_1e5_m_per_s": 2.37, "resistivity_times_mean_free_path_1e-16_ohm_m2": 23.1, "lowest_plasma_frequency_eV": 2.24, "highest_plasma_frequency_eV": 2.49, "resistivity_times_mean_free_path_along_best_axis_1e-16_ohm_m2": 20.6, "resistivity_times_mean_free_path_along_worst_axis_1e-16_ohm_m2": 26.1, "spin_polarisation_of_current_percent": 52}, "structure": {"cell": {"a": 8.221, "b": 5.125, "c": 8.672}, "sites": [["Zr", "4c", 0.1899, 0, 0], ["Zr", "4c", 0.3158, 0, 0.3326], ["Mn", "4c", 0.2632, 0, 0.6655], ["Mn", "4d", 0, 0.2472, 0.2579], ["Ni", "2a", 0, 0, 0.5084], ["Ni", "2b", 0.5, 0, 0.8398], ["Ni", "4e", 0.5, 0.2593, 0.5816]], "relaxed_in": "r²SCAN", "starting_structure": "a calculated one from the Materials Project"}, "ground_state": {"method": "r²SCAN", "program": "dft", "energy_above_hull_meV_per_atom": 29, "magnetic_order": "ferrimagnetic"}, "notes_on_the_results": {"notes": ["The plasma frequency is 2.49 eV along b, 2.41 along c and 2.24 along a, with a root mean square of 2.38.", "The resistivity times λ is 20.6 × 10⁻¹⁶ Ω m² along b, 23.4 along c and 26.1 along a, with a harmonic mean of 23.1.", "The mean plasma frequency is 2.08 eV for the majority spin and 1.17 eV for the minority spin, which add in squares. In these sums the two spins have 0.26 and 0.33 states per eV and atom, with root-mean-square velocities of 3.10 and 1.56 × 10⁵ m/s. With one relaxation time, the current's spin polarisation is 52%, in favour of the majority spin.", "The remaining notes are on the crystal's structure and ground state.", "Another structure of this formula, one from the Materials Project in space group Imma, lies 24 meV per atom below the crystal."]}, "run_times": {"this_property": ["r²SCAN single point with band energies, 3 runs (12 atoms, 500 k-points, spin-polarised): from 40 s (bands at 78 k-points) to 62 s (bands at 320 k-points) on 16 vCPUs (AMD EPYC), summing to 2.5 min.", "BoltzTraP2, band interpolation and Boltzmann transport, 2 runs (12 atoms, 18 bands): 5 s (78 irreducible k-points) and 5 s (200 irreducible k-points) on 4 vCPUs (Intel Xeon).", "Together these used 41 vCPU-minutes."]}}